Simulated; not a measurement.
{"formula": "AgBr", "space_group": "Fm-3m", "property": "Seebeck coefficient against doping and temperature", "of": {"carriers": "holes"}, "method": {"name": "Boltzmann equation at a constant relaxation time, on r²SCAN's bands with spin–orbit coupling", "program": "Our DFT code and BoltzTraP2 26.3.1", "known_error": "In our only tests with gaps over 1 eV in r²SCAN, on three oxides and TiCoSb, whose gaps reach 2.2 eV, it fell short of all 14 measured coefficients, typically by a third."}, "notes": ["BoltzTraP2 interpolated the bands from 198 k-points that symmetry leaves distinct, and misses further points near the edges by about 1 meV.", "Each mass is that of one parabolic band with as many holes and the same conductivity or Seebeck coefficient.", "While one sign of carrier conducts, the coefficient depends on how the relaxation time changes with energy, and not on its length. The second set of values has scattering in proportion to the density of states, which in doped crystals missed measurements by more, nearly always falling short, and sometimes had the wrong sign.", "Doping only moves the Fermi level in the static crystal's bands, which is crude at 10²¹ per cm³. Phonon drag and polarons are left out, and whether the crystal can be so doped or so heated isn't calculated.", "The remaining notes are on the crystal's structure and ground state.", "r²SCAN puts Cu's and Ag's filled d levels too high, so such a compound's gap is typically 1 to 2 eV too narrow, and can close."], "caution": "Some of these results are doubtful; see the notes after them.", "values": {"net_doping_per_cm3": [1e+18, 1e+19, 1e+20, 1e+21], "seebeck_coefficient_microvolt_per_K": {"300 K": [632, 437, 260, 137], "600 K": [779, 581, 386, 204], "900 K": [820, 633, 436, 242]}, "seebeck_coefficient_with_scattering_by_density_of_states_microvolt_per_K": {"300 K": [508, 312, 137, 67], "600 K": [663, 466, 277, 142], "900 K": [208, 551, 365, 197]}, "conductivity_over_relaxation_time_1e18_per_ohm_m_s": {"300 K": [0.037, 0.37, 3.6, 35], "600 K": [0.036, 0.36, 3.6, 35], "900 K": [0.035, 0.35, 3.5, 35]}, "undoped_seebeck_coefficient_microvolt_per_K": {"900 K": -300}, "undoped_seebeck_coefficient_with_scattering_by_density_of_states_microvolt_per_K": {"900 K": -654}, "undoped_conductivity_over_relaxation_time_1e18_per_ohm_m_s": {"900 K": 0.0067}, "undoped_carriers_of_each_sign_per_cm3": {"900 K": 4.3e+16}, "fermi_level_below_the_valence_band_top_eV": {"300 K": [-0.11, -0.05, 0.02, 0.11], "600 K": [-0.3, -0.18, -0.06, 0.08], "900 K": [-0.52, -0.34, -0.16, 0.03]}, "conductivity_mass_in_electron_masses": {"300 K": [0.75, 0.76, 0.78, 0.8], "600 K": [0.79, 0.79, 0.79, 0.8], "900 K": [0.8, 0.8, 0.8, 0.81]}, "seebeck_mass_in_electron_masses": {"300 K": [2.9, 3.0, 3.4, 5.4], "600 K": [4.6, 4.6, 4.7, 5.0], "900 K": [4.6, 4.6, 4.6, 4.6]}, "highest_power_factor_over_relaxation_time_1e10_W_per_m_K2_s": {"300 K": 66, "600 K": 150, "900 K": 200}, "doping_at_that_power_factor_per_cm3": {"300 K": 1e+21, "600 K": 1e+21, "900 K": 1e+21}, "seebeck_coefficient_at_that_power_factor_microvolt_per_K": {"300 K": 137, "600 K": 204, "900 K": 242}, "gap_of_these_bands_eV": 1.21}, "structure": {"cell": {"a": 5.786}, "sites": [["Ag", "4a", 0, 0, 0], ["Br", "4b", 0.5, 0.5, 0.5]], "relaxed_in": "r²SCAN", "starting_structure": "a measured one from the Crystallography Open Database"}, "ground_state": {"method": "r²SCAN", "program": "our DFT code", "energy_above_hull_meV_per_atom": 0, "magnetic_order": "none"}, "repeats": [{"of": "Boltzmann transport at a constant relaxation time", "report": ["It rests on VASP's bands in r²SCAN, with spin–orbit coupling. Only the bands were repeated. Any amount by which they were moved apart is set by the first code's gaps, and is unchecked. The interpolation, the sums and what is assumed of the scattering are the same for both codes.", "The bands then have a gap of 1.20 eV.", "At the same dopings, the Seebeck coefficients in μV/K are 630, 435, 258 and 137 at 300 K; 778, 580, 385 and 204 at 600 K; 818, 633, 436 and 242 at 900 K.", "Undoped, the coefficient is −300 at 900 K.", "The doped conductivities over the relaxation time, in 10¹⁸/(Ω m s), are 0.037, 0.37, 3.6 and 35 at 300 K; 0.036, 0.36, 3.5 and 35 at 600 K; 0.035, 0.35, 3.5 and 35 at 900 K."], "run_times": {"this_calculation": ["BoltzTraP2, band interpolation and Boltzmann transport (2 atoms, 3 bands, 198 irreducible k-points): 5 s on 4 vCPUs (AMD EPYC).", "BoltzTraP2, band interpolation and search for valleys (2 atoms, 3 bands, 198 irreducible k-points): 4 s on 4 vCPUs (AMD EPYC)."]}}], "notes_on_the_results": {"notes": ["The undoped crystal's own electrons and holes change the coefficient by 10 μV/K or more up to 10¹⁸ per cm³ at 900 K, and the second set's often at heavier doping and lower temperature too. Those values hang on the gap, and on giving electrons and holes the same relaxation time. r²SCAN usually makes a gap too narrow. HSE06 gives these bands a gap of 1.92 eV.", "The bands have a gap of 1.21 eV, against a gap of 1.29 eV without spin–orbit coupling.", "Within 0.3 eV of their top, the valence bands have maxima at L (4 valleys) and at L (4 valleys, 0.14 eV lower). Valleys with a barrier of under 15 meV between them count as one.", "The undoped values hang on the gap, and the coefficient above all on the assumption that electrons and holes have the same relaxation time. At 900 K they hold only for a perfect crystal, since a real one's defects can outnumber so few carriers. At 300 and 600 K the gap is too wide for the sums to give them.", "The highest power factor is sought among the dopings of 10¹⁷ to 10²¹ per cm³ that give the coefficient the carriers' own sign, and leave the Fermi level within 0.5 eV of the gap. At 300, 600 and 900 K it is still rising at one of those limits."]}, "run_times": {"this_property": ["Our DFT code, r²SCAN+SOC single point with band energies, 3 runs (2 atoms, 6×6×6 k-mesh): from 5 s (bands at 35 k-points) to 7 s (bands at 114 k-points) on 4 vCPUs (Intel Xeon), summing to 18 s.", "BoltzTraP2, band interpolation and Boltzmann transport (2 atoms, 3 bands, 198 irreducible k-points): 6 s on 4 vCPUs (AMD EPYC).", "BoltzTraP2, band interpolation and search for valleys (2 atoms, 3 bands, 198 irreducible k-points): 4 s on 4 vCPUs (AMD EPYC).", "Together these used 1.9 vCPU-minutes."]}}